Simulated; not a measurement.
{"formula": "Li2Ca2US6", "space_group": "C2/m", "property": "effective masses", "method": {"name": "r²SCAN without spin–orbit coupling or phonons, as the bare bands' conductivity masses, averaged over each edge's carriers at 300 K", "program": "The DFT code and BoltzTraP2 26.3.1"}, "notes": ["A carrier's mass is the harmonic mean over directions.", "The distance to the next band is the least at one k-point, among the states within 0.1 eV of the edge.", "A density-of-states mass gives the effective density of states at 300 K, and can lie under the conductivity mass where a band isn't parabolic.", "Values are capped at 50 mₑ. A heavier mass is only rough, and the interpolation's noise can make it far too light.", "In reality an actinide's 5f bands are much changed by spin–orbit coupling and by correlation, which are left out, so the figures for any edge that is made of them are only a rough guide.", "Coordinates of k are in the reciprocal axes of the conventional cell.", "The remaining notes are on the crystal's structure and ground state.", "The gap in r²SCAN is typically 20 to 30% too narrow, by our tests.", "With spin–orbit coupling a gap in r²SCAN is usually too narrow, so it needn't be nearer the real one than the gap without."], "caution": "Some of these results are doubtful; see the notes after them.", "values": {"electron_mass_mₑ": "over 50", "electron_masses_by_direction_mₑ": {"at 16° from [101]": "over 50", "across that direction": "over 50"}, "electron_density_of_states_mass_mₑ": 29, "effective_density_of_conduction_states_at_300_K_per_cm3": 3.9e+21, "conduction_bottom_at": "zone-boundary point k = (0, 1, 0.5)", "distance_to_the_next_conduction_band_eV": 0.32, "hole_mass_mₑ": 2.1, "hole_masses_by_direction_mₑ": {"at 14° from [10−1]": 1.2, "along b": 2.5, "at 10° from [101]": 5.6}, "hole_density_of_states_mass_mₑ": 2.8, "effective_density_of_valence_states_at_300_K_per_cm3": 1.2e+20, "valence_top_at": "zone-boundary point k = (0, 1, 0.5)", "distance_to_the_next_valence_band_eV": 0.33}, "structure": {"cell": {"a": 6.929, "b": 11.881, "c": 6.439, "beta": 107.15}, "sites": [["Li", "4g", 0, 0.1408, 0], ["Ca", "4h", 0, 0.3343, 0.5], ["U", "2c", 0, 0, 0.5], ["S", "4i", 0.2343, 0, 0.2599], ["S", "8j", 0.2149, 0.1545, 0.7386]], "relaxed_in": "r²SCAN", "starting_structure": "a calculated one from the Alexandria database"}, "ground_state": {"method": "r²SCAN", "program": "dft", "energy_above_hull_meV_per_atom": 64, "magnetic_order": "none"}, "notes_on_the_results": {"notes": ["Electrons, whose edge lies at the zone-boundary point k = (0, 1, 0.5): 290 mₑ at 16° from [101] and 170 across that direction, with a harmonic mean of 200. Their density-of-states mass, with all bands and valleys, is 28.8 mₑ. At the edge's own wavevector, the next band lies 0.48 eV higher. Among the states within 0.1 eV of the edge, that vertical distance falls to about 0.32 eV.", "With spin–orbit coupling the conduction bottom is at Γ, so the electrons' masses may differ from these.", "The gap of these bands, 1.21 eV, is well under HSE06's with spin–orbit coupling, 2.24, so their edges may be other states than the real ones, or have other shapes."], "on_the_method": {"known_error": "We have no test on bands as narrow as its electrons', whose masses depend strongly on the functional, and whose real carriers often hop as small polarons."}}, "run_times": {"this_property": ["r²SCAN single point with band energies (11 atoms, 36 k-points, bands at 69 k-points): 27 s on 4 vCPUs (Intel Xeon).", "r²SCAN single point with band energies, 4 runs (11 atoms, 36 k-points): from 7 s (bands at 320 k-points) to 18 s (bands at 276 k-points) on 16 vCPUs, summing to 49 s.", "BoltzTraP2, band interpolation and Boltzmann transport (11 atoms, 8 bands, 497 irreducible k-points): 11 s on 4 vCPUs (Intel Xeon).", "Together these used 16 vCPU-minutes."]}}